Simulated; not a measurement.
{"formula": "MgHgSi2As4", "space_group": "I-4", "property": "refractive index and optical absorption", "method": {"name": "r²SCAN by independent particles, moved to HSE06's gap, without excitons, local fields, phonons or spin–orbit coupling", "program": "dft", "known_error": "In our tests on 54 crystals with direct gaps over 1.2 eV, it missed the refractive index measured below the gap by 3% on average, while Abbe numbers were about a quarter too high, and absorption near the edge was often only half the measured."}, "notes": ["If p, d or f levels of Hg form a band edge, spin–orbit coupling mixes them, which can shrink the spread between polarisations.", "The onsets share the error of HSE06's gap. In our tests on 150 semiconductors to which it gave 1 to 4 eV, HSE06 missed the measured gap by 0.3 eV on average, and was up to about 1 eV too narrow in ionic ones."], "caution": "Some of these results are doubtful; see the notes after them.", "structure": {"cell": {"a": 5.9, "c": 10.879}, "sites": [["Mg", "2a", 0, 0, 0], ["Hg", "2c", 0, 0.5, 0.25], ["Si", "2b", 0, 0, 0.5], ["Si", "2d", 0, 0.5, 0.75], ["As", "8g", 0.2116, 0.2543, 0.6225]], "relaxed_in": "r²SCAN", "starting_structure": "a calculated one from the Open Quantum Materials Database"}, "values": {"refractive_index_at_long_wavelengths": 3.29, "electronic_permittivity": 10.8, "refractive_index_at_589_nm": 4.05, "refractive_index_at_589_nm_by_polarisation": {"across c": 4.07, "along c": 4.0}, "birefringence_at_long_wavelengths": 0.061, "birefringence_at_589_nm": 0.068, "abbe_number": null, "onset_of_direct_absorption_at_1_per_μm_eV": 1.66, "onset_above_band_gap_eV": 0.17, "onset_of_direct_absorption_at_10_per_μm_eV": 2.36, "direct_absorption_at_589_nm_per_μm": 5.3, "efficiency_of_an_ideal_solar_cell_0.5_μm_thick_by_direct_absorption_percent": 26.9}, "ground_state": {"method": "r²SCAN", "program": "dft", "energy_above_hull_meV_per_atom": 17, "magnetic_order": "none"}, "notes_on_the_results": {"notes": ["Every transition is moved up by 0.35 eV, which makes the least direct gap 1.49 eV, as in HSE06. That is also its band gap.", "The transition across r²SCAN's least direct gap, at Γ, is allowed: its Kane energy 2|p|²/m is 3.3 eV, as a mean over polarisations (0.00 across c and 9.8 along c).", "Some polarisation reaches 1 per μm at 1.54 eV, and at 1.68 eV all of them do, a spread of 0.14 eV. By axis, it is first reached at 1.68 eV across c and 1.54 eV along c.", "Up to 8 eV, the mean ε₂, smoothed, has peaks of 16 at 3.0 eV, 14 at 4.1 eV and 14 at 4.8 eV.", "Light of 589 nm lies above the direct gap, so the index there is the real part of a complex one, which we haven't tested and which can change fast with the wavelength. The mean index rises by 0.7905 from 656 to 486 nm, for an Abbe number of 3.9, which doesn't count, since the crystal absorbs at or near those wavelengths.", "Sunlight (AM1.5G) offers 29.4 mA/cm² above the band gap of 1.49 eV, of which a film 500 nm thick on a mirror, with no reflection at its front, absorbs 24.6. With only the radiative loss of a perfect absorber with that gap, a film's efficiency would be 26.9%.", "Spin–orbit coupling, which is left out, narrows the least direct gap by 0.07 eV, and may move the onsets by as much.", "The remaining notes are on the crystal's structure and ground state.", "Without spin–orbit coupling, a narrow gap in r²SCAN of a compound of Sb, Te, Hg or Tl can be too wide as well as too narrow."]}, "run_times": {"this_property": ["HSE06 single point with band energies (8 atoms, 75 k-points, bands at 3 k-points): 39 s on 16 vCPUs (AMD EPYC).", "r²SCAN single point with independent-particle optics, 2 runs (8 atoms, 5×5×5 k-mesh): 14 s (1 k-point for the optics, 13 empty bands) and 3.0 min (36 empty bands) on 4 vCPUs (AMD EPYC).", "Together these used 23 vCPU-minutes."]}}